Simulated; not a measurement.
{"formula": "MgTiCuIn", "space_group": "P4mm", "property": "magnetic ground state among collinear orders", "method": {"name": "r²SCAN", "program": "dft", "known_error": "On metals with no moment on V to Ni or in an f shell in our tests, it told rightly whether a magnet has a net moment or is an antiferromagnet in 4 of 7, gave moments to 7 of 18 that have no magnetic order, and made weak magnets' moments several times too large. Its competing phases and elements may have used any of our builds. Put on one zero, their energies agreed within 0.13 meV per atom in nine of ten, but about one magnetic run in fifty ended in another state."}, "notes": ["The moments are spins alone, and a site's is that within a sphere whose radius is about 0.4 of its atom's shortest bond.", "The polarisation is averaged over about 0.1 eV.", "r²SCAN can give a metal moments that are too large, or that the real one lacks, and can choose the wrong order."], "caution": "Some of these results are doubtful; see the notes after them.", "values": {"magnetic_order": "ferromagnetic", "kind_of_order_is_decided_in_this_method": false, "net_moment_μB_per_formula_unit": 0.99, "magnetisation_T": 0.16, "site_moments_μB": {"Ti": 0.72, "Cu": 0.05}, "spin_polarisation_at_fermi_level_percent": 6, "list_of_orders": [{"order": "parallel spins", "energy_meV_per_magnetic_atom": 0}, {"order": "spins opposed in none of the Ti–Ti pairs at 3.04 Å, none at 4.31 Å and all at 7.61 Å", "energy_meV_per_magnetic_atom": 7.2}, {"order": "spins opposed in 1/4 of the Ti–Ti pairs at 3.04 Å, half at 4.31 Å and none at 7.61 Å", "energy_meV_per_magnetic_atom": 10.0}, {"order": "spins opposed in half of the Ti–Ti pairs at 3.04 Å, all at 4.31 Å and none at 7.61 Å", "energy_meV_per_magnetic_atom": 34}, {"order": "spins opposed in all of the Ti–Ti pairs at 3.04 Å, none at 4.31 Å and none at 7.61 Å (0.4 μB on Ti)", "energy_meV_per_magnetic_atom": 87}]}, "structure": {"cell": {"a": 3.05, "c": 7.575}, "sites": [["Mg", "1a", 0, 0, 0], ["Ti", "1a", 0, 0, 0.4157], ["Cu", "1b", 0.5, 0.5, 0.2138], ["In", "1b", 0.5, 0.5, 0.6974]], "relaxed_in": "r²SCAN", "starting_structure": "a calculated one from the Alexandria database"}, "ground_state": {"method": "r²SCAN", "program": "dft", "energy_above_hull_meV_per_atom": 42}, "notes_on_the_results": {"notes": ["By their coarse meshes of k-points, the list's energies can be several meV off.", "The magnetic order is undecided, since the lowest states are too close to rank with confidence. One of them has opposed spins and no net moment, and the values are for another.", "This is the lowest state found from nine collinear starts. The list's distances and energies, per Ti, are from rougher runs with fewer k-points, on the structure relaxed from parallel spins. With the two compared states relaxed and with the full k-points, the best other state of short period lies 5.2 meV per Ti higher. An order that turns over less often, as with two layers up and two down, or unevenly, as with one spin in four, lies closer to parallel spins, at +2.4 meV per Ti with the full k-points, but isn't counted as the best other state. The list leaves out further states, from +39 up."]}}